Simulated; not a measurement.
{"series": "Loss of X from MoO2X2 as a radical, in the gas", "what_changes": "the ligand X", "about": "These values are gathered from the members' own records, and the series may have further members that aren't given here. A pair of members is compared in the methods that have both. The methods disagree on it if two put it in opposite orders, each by more than any stated margin, and it's otherwise too close to tell if one is within that margin. Signs are counted likewise. A percentage is null where the mean size is within the margin. Agreement between methods doesn't show that they're right.", "quantities": [{"quantity": "the reaction's enthalpy at 298 K, in kJ/mol", "methods_and_checks": ["Single points, in Gaussian bases, on PBE0-D3(BJ) structures, with shared vibrational and spin–orbit terms. CCSD(T) is in a triple-zeta basis, with MP2's correction to quadruple zeta. A member may never have been made. The check that follows covers only the members that are marked as within it. On 30 measured transition metals' bond enthalpies (nearly all to F, Cl or methyl, and none of them to Zr or Hf), ωB97M-V is off by a mean of 18 kJ/mol (4.8%), and passes the marks that were set beforehand."], "members": [{"member": "MoO2H2 (X = H)", "ωB97M-V": 294.9, "PBE0-D3(BJ)": 286.8, "r²SCAN-D4": 295.8, "ωB97M(2)": 299.0, "CCSD(T)": 300.6}, {"member": "MoO2Et2 (X = Et)", "note": "It's within the check.", "ωB97M-V": 254.9, "PBE0-D3(BJ)": 253.8, "r²SCAN-D4": 248.6, "ωB97M(2)": 266.3, "CCSD(T)": 263.9}, {"member": "MoO2F2 (X = F)", "note": "It's within the check.", "ωB97M-V": 540.8, "PBE0-D3(BJ)": 538.9, "r²SCAN-D4": 563.9, "ωB97M(2)": 545.2, "CCSD(T)": 537.7}, {"member": "MoO2Cl2 (X = Cl)", "note": "It's within the check.", "ωB97M-V": 401.9, "PBE0-D3(BJ)": 411.9, "r²SCAN-D4": 428.6, "ωB97M(2)": 413.4, "CCSD(T)": 402.4}, {"member": "MoO2Br2 (X = Br)", "note": "It's within the check.", "ωB97M-V": 329.2, "PBE0-D3(BJ)": 350.4, "r²SCAN-D4": 367.1, "ωB97M(2)": 354.9, "CCSD(T)": 346.5}, {"member": "MoO2I2 (X = I)", "note": "It's within the check.", "ωB97M-V": 255.1, "PBE0-D3(BJ)": 281.4, "r²SCAN-D4": 292.5, "ωB97M(2)": 288.6, "CCSD(T)": 279.7}, {"member": "MoO2(NH2)2 (X = NH2, amido)", "ωB97M-V": 365.3, "PBE0-D3(BJ)": 366.8, "r²SCAN-D4": 368.3, "ωB97M(2)": 372.7, "CCSD(T)": 365.2}, {"member": "MoO2(NMe2)2 (X = NMe2, dimethylamido)", "ωB97M-V": 317.4, "PBE0-D3(BJ)": 320.4, "r²SCAN-D4": 319.2, "ωB97M(2)": 333.5, "CCSD(T)": 329.8}, {"member": "MoO2(NEtMe)2 (X = NEtMe, ethylmethylamido)", "ωB97M-V": 313.3, "PBE0-D3(BJ)": 316.7, "r²SCAN-D4": 314.1, "ωB97M(2)": 330.1, "CCSD(T)": 327.2}, {"member": "MoO2(NEt2)2 (X = NEt2, diethylamido)", "ωB97M-V": 316.2, "PBE0-D3(BJ)": 318.8, "r²SCAN-D4": 315.6, "ωB97M(2)": 333.1, "CCSD(T)": 331.3}, {"member": "MoO2(OH)2 (X = OH, hydroxo)", "ωB97M-V": 443.7, "PBE0-D3(BJ)": 444.3, "r²SCAN-D4": 458.0, "ωB97M(2)": 451.9, "CCSD(T)": 445.4}, {"member": "MoO2(OMe)2 (X = OMe, methoxo)", "ωB97M-V": 390.9, "PBE0-D3(BJ)": 389.4, "r²SCAN-D4": 399.8, "ωB97M(2)": 405.1, "CCSD(T)": 403.9}, {"member": "MoO2(OEt)2 (X = OEt, ethoxo)", "ωB97M-V": 392.2, "PBE0-D3(BJ)": 390.5, "r²SCAN-D4": 400.7, "ωB97M(2)": 407.7, "CCSD(T)": 407.7}, {"member": "MoO2(acac)2 (X = acac, acetylacetonato)", "ωB97M-V": 296.2, "PBE0-D3(BJ)": 296.7, "r²SCAN-D4": 323.2, "ωB97M(2)": 325.7, "CCSD(T)": 319.5}, {"member": "MoO2(Me-amd)2 (X = Me-amd, N,N'-dimethylacetamidinato)", "note": "ωB97M-V's reaction energy is 27 kJ/mol below CCSD(T)'s 305 (both electronic), so the main value is unsure. The DFT code warned of Me-amd in CCSD(T) (reference not lowest), so that method's value is less sure.", "ωB97M-V": 266.1, "PBE0-D3(BJ)": 262.6, "r²SCAN-D4": 274.7, "ωB97M(2)": 298.0, "CCSD(T)": 292.9}, {"member": "MoO2(iPr-amd)2 (X = iPr-amd, N,N'-diisopropylacetamidinato)", "ωB97M-V": 277.6, "PBE0-D3(BJ)": 266.8, "r²SCAN-D4": 278.0, "ωB97M(2)": 307.7}, {"member": "MoO2(tBu-amd)2 (X = tBu-amd, N,N'-di-tert-butylacetamidinato)", "ωB97M-V": 246.2, "PBE0-D3(BJ)": 229.4, "r²SCAN-D4": 243.3, "ωB97M(2)": 279.2}], "agreement": {"margin": 4.0, "all methods": {"on_each_member's_sign": {"agree": 17, "disagree": 0}, "on_each_pair's_order": {"agree": 117, "disagree": 7, "too_close_to_tell": 12}}, "PBE0-D3(BJ) against ωB97M-V": {"on_each_member's_sign": {"agree": 17, "disagree": 0}, "on_each_pair's_order": {"agree": 128, "disagree": 2, "too_close_to_tell": 6}, "mean_difference": 1.39, "mean_absolute_difference_as_percent_of_the_mean_size": 2.0, "mean_absolute_difference_in_changes_between_members_as_percent_of_their_mean_size": 12.7}, "r²SCAN-D4 against ωB97M-V": {"on_each_member's_sign": {"agree": 17, "disagree": 0}, "on_each_pair's_order": {"agree": 123, "disagree": 4, "too_close_to_tell": 9}, "mean_difference": 11.1, "mean_absolute_difference_as_percent_of_the_mean_size": 3.7, "mean_absolute_difference_in_changes_between_members_as_percent_of_their_mean_size": 18.3}, "ωB97M(2) against ωB97M-V": {"on_each_member's_sign": {"agree": 17, "disagree": 0}, "on_each_pair's_order": {"agree": 127, "disagree": 2, "too_close_to_tell": 7}, "mean_difference": 18.2, "mean_absolute_difference_as_percent_of_the_mean_size": 5.4, "mean_absolute_difference_in_changes_between_members_as_percent_of_their_mean_size": 13.7}, "CCSD(T) against ωB97M-V": {"on_each_member's_sign": {"agree": 15, "disagree": 0}, "on_each_pair's_order": {"agree": 97, "disagree": 1, "too_close_to_tell": 7}, "mean_difference": 11.7, "mean_absolute_difference_as_percent_of_the_mean_size": 3.5, "mean_absolute_difference_in_changes_between_members_as_percent_of_their_mean_size": 12.5}}}, {"quantity": "the length of the bond that breaks, in Å", "methods_and_checks": ["Relaxed in PBE0-D3(BJ), in the DFT code. On 33 measured gas-phase bond lengths, PBE0-D3(BJ) is off by a mean of 0.009 Å (0.5%), and passes the marks that were set beforehand."], "members": [{"member": "MoO2H2 (X = H)", "PBE0-D3(BJ)": 1.718}, {"member": "MoO2Et2 (X = Et)", "PBE0-D3(BJ)": 2.105}, {"member": "MoO2F2 (X = F)", "PBE0-D3(BJ)": 1.838}, {"member": "MoO2Cl2 (X = Cl)", "PBE0-D3(BJ)": 2.246}, {"member": "MoO2Br2 (X = Br)", "PBE0-D3(BJ)": 2.392}, {"member": "MoO2I2 (X = I)", "PBE0-D3(BJ)": 2.599}, {"member": "MoO2(NH2)2 (X = NH2, amido)", "PBE0-D3(BJ)": 1.934}, {"member": "MoO2(NMe2)2 (X = NMe2, dimethylamido)", "PBE0-D3(BJ)": 1.933}, {"member": "MoO2(NEtMe)2 (X = NEtMe, ethylmethylamido)", "PBE0-D3(BJ)": 1.933}, {"member": "MoO2(NEt2)2 (X = NEt2, diethylamido)", "PBE0-D3(BJ)": 1.93}, {"member": "MoO2(OH)2 (X = OH, hydroxo)", "PBE0-D3(BJ)": 1.874}, {"member": "MoO2(OMe)2 (X = OMe, methoxo)", "PBE0-D3(BJ)": 1.855}, {"member": "MoO2(OEt)2 (X = OEt, ethoxo)", "PBE0-D3(BJ)": 1.857}]}]}